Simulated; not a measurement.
{"formula": "Ni2ZnGa2", "space_group": "P-3m1", "property": "orbital make-up of the electronic states", "method": {"name": "r²SCAN, with Löwdin's projections of the states", "program": "our DFT code", "known_error": "In our tests on 61 crystals, our DFT code and VASP agreed within 0.05 eV on a centre and 1 point on a share nine times in ten, but another choice of orbitals often changes a share by 10 to 60% of itself, and typically moves a centre by 0.1 eV, or by 0.3 for an early metal's d and 0.7 for a metal's p."}, "notes": ["Our DFT code projects the states on free atoms' orbitals, made orthogonal by Löwdin's method, and our own script averages over energy, so counts and shares are approximate.", "A shell's centre is the mean energy of the middle 80% of its filled states, over all its element's atoms, and its marks are the means around their 10% and 90% points. Its count includes its share of the bonds, so a formally empty shell has one too.", "In our tests against measurement (in arXiv:1505.05245 and arXiv:2007.11150), r²SCAN put the d states of Zn and Cd 1.6 to 3.2 eV too high.", "Energies are from the Fermi level, and states are counted down to −12 eV, or −17 for Zn 3d, Ga 4s and Ga 4p. A shell may have gaps between its marks, so its centre is a mean and needn't be a level. Weight in a distant band can pull a mark far out, and the centre too.", "Densities of states are of both spins, and are converged to about 5%, except beside narrow peaks and in dips. Those at the Fermi level are averaged over about 0.1 eV, so beside a steep edge they take in its tail.", "The rest of the states lies in shells that aren't named, such as most elements' outer s, or in no orbital, as between the atoms. Most metals' empty p shells aren't projected on, so their neighbours' counts and shares take in part of that weight."], "values": {"filled_shells": {"Ni 3d": {"electrons_per_atom": 8.9, "centre_eV": -1.93, "lower_mark_eV": -3.5, "upper_mark_eV": -0.9}, "Zn 3d": {"electrons_per_atom": 9.9, "centre_eV": -7.33, "lower_mark_eV": -7.7, "upper_mark_eV": -6.6}, "Ga 4s": {"electrons_per_atom": 1.2, "centre_eV": -6.9, "lower_mark_eV": -9.8, "upper_mark_eV": -3.1}, "Ga 4p": {"electrons_per_atom": 2.5, "centre_eV": -3.73, "lower_mark_eV": -8.1, "upper_mark_eV": -0.7}}, "states_at_the_fermi_level_per_eV_per_atom": 0.36, "mean_states_per_eV_per_atom_in_ranges_from_the_fermi_level": {"−1.5 to 0 eV": 1.1, "−0.3 to 0 eV": 0.46, "0 to 0.3 eV": 0.32, "0 to 1.5 eV": 0.25}, "shares_at_the_fermi_level_percent": {"Ni 3d": 48, "Ga 4p": 32, "Ga 4s": 5, "Zn 3d": 1, "the rest": 13}, "states_at_the_fermi_level_per_eV_per_atom_of_its_element": {"Ni 3d": 0.44, "Zn 3d": 0.017, "Ga 4s": 0.048, "Ga 4p": 0.29}}, "structure": {"cell": {"a": 4.014, "c": 4.836}, "sites": [["Ni", "2d", "1/3", "2/3", 0.1472], ["Zn", "1a", 0, 0, 0], ["Ga", "2d", "1/3", "2/3", 0.6464]], "relaxed_in": "r²SCAN", "starting_structure": "a calculated one from the Alexandria database"}, "ground_state": {"method": "r²SCAN", "program": "our DFT code", "energy_above_hull_meV_per_atom": 29, "magnetic_order": "none"}, "notes_on_the_results": {"notes": ["Within 1.5 eV of the Fermi level the density of states, per eV and atom and averaged over about 0.1 eV, is highest (3.25) at −1.40 eV. It stays above half of that from −1.53 to −1.23 eV, which reaches beyond those 1.5 eV. Within 1.5 eV of the Fermi level it is lowest (0.18) at the upper end of that range."]}, "run_times": {"this_property": ["Our DFT code, r²SCAN single point with density of states (5 atoms, 800 k-points, 5,054-point k-mesh for the density of states): 33 s on 4 vCPUs (AMD EPYC)."]}}